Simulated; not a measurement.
{"formula": "RuAl3", "space_group": "P4_2/mnm", "property": "orbital make-up of the electronic states", "method": {"name": "r²SCAN, with Löwdin's projections of the states", "program": "our DFT code", "known_error": "In our tests on 61 crystals, our DFT code and VASP agreed within 0.05 eV on a centre and 1 point on a share nine times in ten, but another choice of orbitals often changes a share by 10 to 60% of itself, and typically moves a centre by 0.1 eV, or by 0.3 for an early metal's d and 0.7 for a metal's p."}, "notes": ["Our DFT code projects the states on free atoms' orbitals, made orthogonal by Löwdin's method, and our own script averages over energy, so counts and shares are approximate.", "A shell's centre is the mean energy of the middle 80% of its filled states, over all its element's atoms, and its marks are the means around their 10% and 90% points. Its count includes its share of the bonds, so a formally empty shell has one too.", "Energies are from the valence-band top, and states are counted down to −12 eV, or −17 for Al 3p. A shell may have gaps between its marks, so its centre is a mean and needn't be a level. Weight in a distant band can pull a mark far out, and the centre too.", "The shares of the highest filled and the lowest empty state are means over any states that are degenerate with them. Those within 0.3 eV can differ, since a flatter band nearby can outweigh that state.", "The rest of the states lies in shells that aren't named, such as most elements' outer s, or in no orbital, as between the atoms. Most metals' empty p shells aren't projected on, so their neighbours' counts and shares take in part of that weight.", "The remaining notes are on the crystal's structure and ground state.", "In an intermetallic compound, boride, carbide or silicide of a transition metal, the gap in r²SCAN can be too wide as well as too narrow."], "structure": {"cell": {"a": 6.493, "c": 6.549}, "sites": [["Ru", "4f", 0.1578, 0.1578, 0], ["Al", "4c", 0, 0.5, 0], ["Al", "8j", 0.3446, 0.3446, 0.2655]], "relaxed_in": "r²SCAN", "starting_structure": "a calculated one from the Alexandria database"}, "values": {"filled_shells": {"Ru 4d": {"electrons_per_atom": 7.7, "centre_eV": -2.85, "lower_mark_eV": -4.9, "upper_mark_eV": -1.3}, "Al 3p": {"electrons_per_atom": 1.9, "centre_eV": -3.5, "lower_mark_eV": -7.3, "upper_mark_eV": -0.8}}, "shares_within_0.3_eV_of_the_valence_band_top_percent": {"Al 3p": 61, "Ru 4d": 21, "the rest": 18}, "shares_within_0.3_eV_of_the_conduction_band_bottom_percent": {"Al 3p": 53, "Ru 4d": 40, "the rest": 7}, "shares_of_the_highest_filled_state_percent": {"Al 3p": 60, "Ru 4d": 18, "the rest": 22}, "shares_of_the_lowest_empty_state_percent": {"Al 3p": 58, "Ru 4d": 34, "the rest": 8}}, "ground_state": {"method": "r²SCAN", "program": "our DFT code", "energy_above_hull_meV_per_atom": 79, "magnetic_order": "none"}, "run_times": {"this_property": ["Our DFT code, r²SCAN single point with density of states (16 atoms, 5×5×5 k-mesh, 9×9×9 k-mesh for the density of states): 14 s on 16 vCPUs (AMD EPYC)."]}}